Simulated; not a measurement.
{"title": "The residual resistivity of VSi2 (C40) with Si on sites of V, 5.8 for each 100 of all its sites, which is 17% of its V sites", "composition, at.%": {"V": 27.5, "Si": 72.5}, "the perfect crystal": "VSi2 (C40), P6_222 (180)", "series": ["The residual resistivity of VSi2 (C40) with Si on sites of V", "The residual resistivity of VSi2 (C40) with defects, about 6 for each 100 of all the crystal's sites", "The residual resistivity of silicides with Si on sites of the other element, about 6 for each 100 of all the crystal's sites"], "method": "The Kubo–Greenwood formula, summed by our own script on the levels and velocities of plane-wave PAW DFT in VASP 6.6.1, in r²SCAN, PBEsol and LDA, all on structures that PBEsol relaxed at 400 eV on 2×2×2 k-points. Each method has one self-consistent run on each cell, on 8 other inequivalent k-points, at 400 eV, with a Gaussian smearing of 0.1 eV and the PBE PAW datasets Si and V_pv. These cells have no spin, since PBEsol, begun with parallel moments, had kept none over 0.15 μB by the end of its relaxation, though its iterations can lose weak ones. A periodic cell conducts perfectly by itself, so each one's conductivity, as a mean over directions, was summed with an added scattering rate η of 0.1 to 0.5 eV (a Lorentzian's half width), and fitted to 1/(ρ + aη) + cη. The result is the cells' mean ρ, and the extrapolation is our own. The atoms are at rest, so it leaves out phonons, as well as grain boundaries, surfaces, spin–orbit coupling and localisation beyond the cell.", "structures found by": "Three supercells of different shapes each had 63 V and 126 Si sites. In each, 11 random V atoms were replaced by Si. Each cell was shaken and relaxed on the learned potential PET-MAD, and PBEsol then relaxed its atoms and its cell. The disorder is frozen in, and wasn't annealed. We didn't calculate whether the crystal would hold so much, or would hold it in this form, so a real film may instead have other defects, clusters or a second phase.", "our tests": "We compared about 680 of our results with about 3 defects for each 100 sites, in PBEsol, with the dilute limit by another method and program, which they needn't match exactly. In hosts with ample carriers, about 530 defects with no spin gave a median of 0.99 times that limit, with four fifths between 0.78 and 1.22 times, and all between 0.3 and 2.5. Another 70 weak scatterers, whose limit is under 5 µΩ·cm, gave 0.8 to 2.3 times, and 34 that were run with spin 0.2 to 1.9. In semimetals and other hosts with few carriers, 46 gave 0.1 to 3.3 times. That leaves out the cases that we call unresolved and ten whose guests lay in another place, and no larger amount was compared. The functionals share these errors, so their spread is no bound on them.", "lab check": "This method narrowly passed its lab check on crystals. r²SCAN (or PBEsol, for three with moments) was off by a factor of 1.32 on average, where our limit for passing is 1.35, against the measured residual resistivities of 21 crystals with 2 to 26% of vacancies or solutes. It gave 0.6 to 1.3 times the measured value, but 3.5 times for one nitride whose perfect crystal is unstable. It put in the right order all ten pairs that differ only in amount, and whose measured values differ by over 20%. None had interstitials or exchanged atoms, and none was of NiAl, TiN, Ru, Mo, Rh or Ir.", "doubts": ["The perfect crystal should give zero, but gives 17 µΩ·cm in r²SCAN, 19 µΩ·cm in PBEsol and 19 µΩ·cm in LDA, as the fit can take low transitions between a crystal's own bands for scattering. This value may be too high by about as much.", "Some of these results are doubtful; see the notes after them."], "results": {"r²SCAN": {"the residual resistivity, in µΩ·cm": 187, "the same from each cell alone, µΩ·cm": [194, 190, 176], "the same from η of 0.2 to 0.6 eV, µΩ·cm": 193, "the same for the perfect crystal, which should give zero, µΩ·cm": 17.2, "states at the Fermi level, per eV and atom": 0.42, "the perfect crystal's states there": 0.66}, "PBEsol": {"the residual resistivity, in µΩ·cm": 178, "the same from each cell alone, µΩ·cm": [184, 182, 169], "the same from η of 0.2 to 0.6 eV, µΩ·cm": 185, "the same for the perfect crystal, which should give zero, µΩ·cm": 18.7, "states at the Fermi level, per eV and atom": 0.46, "the perfect crystal's states there": 0.72}, "LDA": {"the residual resistivity, in µΩ·cm": 180, "the same from each cell alone, µΩ·cm": [185, 183, 171], "the same from η of 0.2 to 0.6 eV, µΩ·cm": 186, "the same for the perfect crystal, which should give zero, µΩ·cm": 18.9, "states at the Fermi level, per eV and atom": 0.46, "the perfect crystal's states there": 0.72}}, "the methods' range, as % of their mean": 5, "the resistivity over the number of defects for each 100 of all the sites, µΩ·cm": {"r²SCAN": 32, "PBEsol": 31, "LDA": 31}, "each element's rough share of the states at the Fermi level within the atoms' spheres, in r²SCAN, %": {"V": 85, "Si": 15}, "the relaxed cells, in PBEsol": {"density, g/cm³": 4.49, "the perfect crystal's density, g/cm³": 4.76, "swelling over the perfect crystal with as many sites, % by volume (unsure by 0.5 points or more)": 1.9, "the largest principal strain of any cell against the perfect crystal, at equal volumes, % (unsure by up to 2 points)": 0.8, "rms move of the atoms from their sites, Å": 0.15, "shortest and typical distance from an atom of the first element to the nearest of the second, Å": {"V–V": [3.02, 3.08], "V–Si": [2.39, 2.48], "Si–Si": [2.32, 2.46]}}, "the first cell": {"vectors, Å": [[-11.396, 3.917, -0.054], [2.222, 3.928, -12.795], [-6.877, -11.778, -6.433]], "atoms, Å": [["Si", -9.22, -4.52, -16.08], ["Si", -9.14, -2.12, -16.11], ["Si", -12.65, -0.62, -13.86], ["Si", -12.54, -4.56, -5.47], ["Si", -11.53, -2.9, -16.08], ["Si", -8.16, -3.18, -14.04], ["Si", -12.54, -7.19, -5.48], ["Si", -6.95, -5.15, -9.61], ["Si", -10.36, -4.56, -7.63], ["Si", -8.1, -4.49, -11.89], ["Si", -9.18, -6.55, -9.72], ["Si", -5.76, -7.55, -7.73], ["Si", -8.06, -7.13, -11.89], ["Si", -5.56, -1.95, -13.78], ["Si", -4.53, -4.03, -15.79], ["Si", -6.54, -5.26, -3.74], ["Si", -8.29, -0.56, -13.91], ["Si", -8.19, -4.46, -5.41], ["Si", -6.66, -2.28, -16.1], ["Si", -3.33, -3.22, -13.83], ["Si", -8.17, -7.23, -5.47], ["Si", -9.18, -1.28, -9.7], ["Si", -12.62, -0.61, -7.53], ["Si", -10.3, -0.58, -11.8], ["Si", -11.47, -2.64, -9.71], ["Si", -8.15, -3.22, -7.55], ["Si", -10.35, -3.22, -11.82], ["Si", -8.41, 2.13, -13.89], ["Si", -6.96, 0.25, -15.76], ["Si", -9.21, -1.23, -3.18], ["Si", -10.49, 3.4, -13.91], ["Si", -10.28, -0.66, -5.44], ["Si", -11.57, -2.68, -3.33], ["Si", -5.64, 0.64, -13.73], ["Si", -10.39, -3.29, -5.53], ["Si", -5.63, -5.96, -11.5], ["Si", -13.73, -1.27, -9.64], ["Si", -5.84, -4.47, -7.54], ["Si", -3.39, -4.5, -11.73], ["Si", -4.53, -6.54, -9.52], ["Si", -12.57, -3.25, -7.58], ["Si", -14.83, -3.29, -11.84], ["Si", -5.84, -6.18, -5.86], ["Si", -11.35, -0.5, -16.06], ["Si", -13.68, -1.26, -3.26], ["Si", -3.39, -0.57, -13.83], ["Si", -3.33, -4.5, -5.31], ["Si", -2.22, -2.56, -16.01], ["Si", -10.51, 0.69, -13.96], ["Si", -14.77, -3.25, -5.35], ["Si", -4.62, -1.32, -9.52], ["Si", -8.15, -0.67, -7.52], ["Si", -5.71, -0.64, -11.6], ["Si", -6.92, -2.59, -9.61], ["Si", -3.47, -3.26, -7.45], ["Si", -5.77, -3.26, -11.68], ["Si", -7.72, -1.8, -5.21], ["Si", -4.55, -1.29, -3.17], ["Si", -5.75, 3.25, -13.8], ["Si", -5.56, -0.49, -5.26], ["Si", -6.74, -2.69, -3.1], ["Si", -1.2, 0.73, -13.84], ["Si", -5.55, -3.25, -5.29], ["Si", -6.92, 2.59, -9.61], ["Si", -10.34, 3.27, -7.52], ["Si", -7.99, 3.29, -11.71], ["Si", -9.19, 1.28, -9.64], ["Si", -5.83, 0.68, -7.47], ["Si", -7.98, 0.68, -11.73], ["Si", -6.85, 2.55, -3.23], ["Si", -10.26, 3.18, -1.11], ["Si", -8.03, 3.28, -5.38], ["Si", -9.14, 1.29, -3.22], ["Si", -5.7, 0.62, -1.03], ["Si", -8.0, 0.74, -5.34], ["Si", -11.45, 2.63, -9.65], ["Si", -3.51, -0.6, -7.44], ["Si", -1.17, -0.6, -11.71], ["Si", -2.34, -2.63, -9.58], ["Si", -10.32, 0.66, -7.53], ["Si", -12.61, 0.69, -11.75], ["Si", -11.39, 2.69, -3.25], ["Si", -3.43, -0.61, -1.05], ["Si", -1.1, -0.63, -5.33], ["Si", -2.26, -2.62, -3.19], ["Si", -8.03, 4.63, -13.89], ["Si", -12.55, 0.67, -5.38], ["Si", -2.35, 2.5, -9.59], ["Si", -5.82, 3.28, -7.53], ["Si", -3.42, 3.28, -11.71], ["Si", -4.63, 1.25, -9.57], ["Si", -1.16, 0.63, -7.46], ["Si", -3.47, 0.64, -11.69], ["Si", -5.29, 2.18, -5.37], ["Si", -9.18, -9.13, -9.69], ["Si", -12.52, -8.57, -7.56], ["Si", -10.1, -8.37, -11.81], ["Si", -4.58, 1.25, -3.16], ["Si", -1.15, 0.68, -1.06], ["Si", -3.28, 0.65, -5.34], ["Si", -11.59, -5.36, -16.06], ["Si", -14.95, -4.56, -13.96], ["Si", -12.6, -4.61, -18.19], ["Si", -6.93, 5.16, -9.62], ["Si", -10.38, -7.2, -13.93], ["Si", -5.76, 4.55, -11.72], ["Si", -11.47, -5.2, -9.72], ["Si", -14.74, -4.52, -7.52], ["Si", -12.57, -4.54, -11.82], ["Si", -13.72, -6.57, -9.7], ["Si", -10.29, -7.21, -7.62], ["Si", -12.62, -7.11, -11.81], ["Si", -9.18, 6.52, -9.65], ["Si", -8.11, -8.5, -13.95], ["Si", 1.1, 3.29, -11.73], ["Si", -0.06, 1.27, -9.59], ["Si", -8.04, 4.55, -7.51], ["Si", -10.32, 4.59, -11.76], ["Si", -16.73, -6.15, -7.52], ["Si", -16.01, -5.19, -9.76], ["Si", -8.1, -8.48, -7.6], ["Si", -5.75, -8.55, -11.82], ["Si", -6.89, -10.38, -9.66], ["Si", -14.62, -7.34, -7.55], ["Si", -10.29, 4.55, -5.39], ["Si", -13.71, -1.37, -16.07], ["Si", -5.85, -4.7, -13.68], ["Si", -5.82, -8.63, -5.34], ["Si", -4.67, -6.67, -16.02], ["Si", -12.67, -3.26, -13.92], ["Si", -14.95, -3.33, -18.17], ["Si", -6.82, -5.23, -16.08], ["Si", -10.45, -4.52, -13.9], ["Si", -8.06, -4.55, -18.26], ["Si", -9.21, -6.88, -16.07], ["Si", -5.83, -7.16, -13.93], ["Si", -1.19, 4.58, -11.75], ["V", -14.87, -5.91, -5.44], ["V", -10.43, -1.87, -13.96], ["V", -10.34, -5.85, -11.83], ["V", -8.06, -5.88, -7.55], ["V", -6.92, -7.78, -9.8], ["V", -10.32, -5.85, -5.53], ["V", -12.62, -1.94, -11.78], ["V", -10.38, -1.95, -7.63], ["V", -9.18, -3.91, -9.72], ["V", -12.55, -1.92, -5.44], ["V", -3.54, -5.87, -7.42], ["V", -13.75, -3.92, -9.71], ["V", -1.2, -1.89, -13.83], ["V", -8.0, -1.92, -11.84], ["V", -5.85, -1.92, -7.35], ["V", -4.62, -3.93, -9.59], ["V", -3.46, 1.96, -13.83], ["V", -4.53, -3.89, -3.18], ["V", -10.28, 2.01, -11.8], ["V", -8.07, 1.93, -7.51], ["V", -6.91, -0.01, -9.59], ["V", -10.28, 1.94, -5.36], ["V", -7.99, 1.92, -1.08], ["V", -6.9, -0.06, -3.16], ["V", -3.49, -1.95, -11.71], ["V", -1.2, -1.94, -7.47], ["V", -11.46, 0.01, -9.66], ["V", -3.41, -1.89, -5.31], ["V", -1.13, -1.91, -1.07], ["V", -11.4, -0.03, -3.23], ["V", -5.73, 1.94, -11.68], ["V", -3.51, 1.99, -7.42], ["V", -2.34, -0.03, -9.57], ["V", -10.3, -9.82, -7.55], ["V", -2.27, 0.03, -3.18], ["V", -8.02, 5.87, -11.75], ["V", -12.65, -5.9, -13.93], ["V", -4.63, 3.87, -9.61], ["V", -14.88, -5.89, -11.84], ["V", -12.58, -5.9, -7.6], ["V", -11.46, -7.91, -9.76], ["V", -1.19, 1.98, -11.72], ["V", 1.07, 1.97, -7.48], ["V", -9.18, 3.92, -9.63], ["V", -1.13, 2.0, -5.38], ["V", -9.12, 3.98, -3.2], ["V", -5.82, -5.88, -18.19], ["V", -3.52, -5.8, -13.93], ["V", -13.77, -3.98, -16.07], ["V", -10.3, -5.88, -18.13], ["V", -8.12, -5.81, -14.06], ["V", -6.93, -7.89, -16.05]]}, "notes_on_the_results": {"doubts": ["The perfect crystal has few or slow carriers, which so few k-points sample poorly, so with few or weak defects the value may be off severalfold."]}, "run_times": ["relaxations with the learned potential PET-MAD, and not DFT, 4 runs (189 atoms): 30 to 39 s each on 4 vCPUs (AMD EPYC, Intel Xeon).", "PBEsol test for moments, in VASP, 4 runs (189 atoms): 826 to 1,818 s each on 32 vCPUs (AMD EPYC, Intel Xeon).", "PBEsol relaxation, in VASP, 5 runs (189 atoms): 495 to 3,432 s each on 32 vCPUs (AMD EPYC, Intel Xeon).", "r²SCAN single point with optical matrix elements, in VASP, 6 runs (189 atoms): 1,369 to 3,010 s each on 32 vCPUs (AMD EPYC, Intel Xeon).", "PBEsol single point with optical matrix elements, in VASP, 6 runs (189 atoms): 1,139 to 1,846 s each on 32 vCPUs (AMD EPYC, Intel Xeon).", "LDA single point with optical matrix elements, in VASP, 6 runs (189 atoms): 812 to 1,883 s each on 32 vCPUs (AMD EPYC, Intel Xeon)."]}